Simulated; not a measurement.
{"fragment": "Cl", "formula": "Cl", "covered_by": "Pt*, 12 in the cell, or 7.6 a nm²", "face": "PtSi(011)", "about": "Part of a network of reactions for the thermal atomic layer deposition of PtSi on itself. The slab was cut from the crystal at rev-vdW-DF2's lattice (a = 5.657, b = 3.626, c = 5.967 Å), and is 8.2 Å thick, with its lowest 50% of atoms held and Si outermost. In rev-vdW-DF2 it had the lowest surface energy of 37 endings of 9 low-index faces that aren't polar, each in its smallest cell, at chemical potentials midway between those of the film's equilibria with its two neighbouring solids. In rev-vdW-DF2's tests of this slab with Cl, CO and an adatom, a finer k-mesh than the energies' moved an energy of adsorption by up to 0.02 eV (1.4%), and more held layers by 0.11 eV (9.7%), where the percentages are of those energies' mean size.", "method": "Plane-wave PAW DFT in our DFT code. rev-vdW-DF2 made the structures and vibrations, from starts that learned potentials proposed, and r²SCAN+rVV10, optB88-vdW and RPBE are single points on those structures. optB88-vdW is close kin to rev-vdW-DF2, so their agreement shows little. RPBE has no dispersion, so it binds large fragments too weakly, to the slab and to each other. A star marks what is adsorbed. Energies are electronic, with no zero-point energy unless they say so. PET-MAD ran with D3 dispersion. The slab is Pt48Si48, with its lowest 48 atoms held, in a cell of 1.58 nm² by 25 Å, with a dipole correction. Its k-mesh is 2×2 shifted for structures and 2×2 shifted for energies, which are extrapolated from a Gaussian smearing of 0.2 eV. Each energy had a search for lower electronic states. rev-vdW-DF2's also tested for a magnet, and the other methods have spin only where it found one. In a bond or a structure the slab's atoms are marked (s) and the layer's (l), and z is from the slab's highest atom under the layer alone. Atoms count as bonded within 1.22 times the sum of their covalent radii plus 0.1 Å, and hollows of different stacking aren't told apart. Wavenumbers are with the slab held still, so by the reduced mass the stretch of a bond to one of its atoms is too low, by up to about half where that atom is much the lighter. The layer is held still too, so the stretch of a heavy atom's bond to one of its light atoms can be several times too low. The layer serves as the surface. Its atoms stay near their places in the lowest arrangement found in which all touch the slab, and none of the slab's moves by over about 1.8 Å. Each energy is taken against that layer alone. Whatever the equation names is added to the whole layer. Whether such a layer would form, or last at a process's temperature, isn't tested here.", "the_layer_alone_in_rev-vdW-DF2": {"copies_by_their_bonds": {"Pt to 1 Pt and 2 Si": 5, "Pt to 3 Pt and 2 Si": 3, "Pt to 2 Pt and 2 Si": 2, "Pt to 3 Pt and 1 Si": 1, "Pt to 3 Pt and 3 Si": 1}, "contacts_of_bonding_length_between_copies": {"Pt–Pt": 18}, "it_rebuilds_the_face": "It moves atoms of the slab by up to about 1.7 Å."}, "known_errors": ["Against 9 binding energies of H, O and small molecules on Ru, Rh and Ir, derived from measurements, the mean absolute error was 0.33 eV (29% of the mean size) in rev-vdW-DF2, 0.49 (43%) in r²SCAN+rVV10, 0.33 (29%) in optB88-vdW and 0.29 (25%) in RPBE. In rev-vdW-DF2, all of them were too strong. RPBE's error is mostly that of NH₃ and two alkanes, which it binds too weakly or not at all. In rev-vdW-DF2, 7 differences between them of over 0.2 eV (0.61 on average) were 25% off, and 100% had the right sign. So rev-vdW-DF2 missed our pass mark (0.2 eV and 25%, with differences under 50% off and 85% right in sign). Trends between faces are barely tested. No measured case had a halogen, a precursor or a large ligand, or was on Mo or a compound.", "That check is of clean faces. Among spectators only two values were checked, water's binding among O on Ru and CO's barrier to burning among O on Rh (with 0.44 of a layer, against the measured 0.5), and the mean absolute error was 0.18 eV (20% of the mean size) in rev-vdW-DF2, 0.33 (37%) in r²SCAN+rVV10, 0.18 (21%) in optB88-vdW and 0.27 (30%) in RPBE. These are too few for a pass.", "A lower arrangement may exist. A fragment that is no step's reactant has seldom had such a start.", "Of 161 random states and tops on covered faces, a search twice as long from another seed found one lower by over 0.1 eV for 29 (18%), by 1.12 eV at most, and only a higher one for 25. It found one for 1 of the 2 that had none.", "In 14 random cases with no spin in the narrower cells, VASP's r²SCAN+rVV10 gave the saddles' heights over their two ends within 0.008 eV of this program's on average (1.0% of their mean size), and 0.04 eV at worst."], "search": "The learned potential PET-MAD relaxed 32 starts. Another learned potential relaxed the lowest again, with more starts. DFT relaxed 5 of the proposed structures.", "reaction": "Cl(g) → Cl*", "its_energy_eV": {"covered": {"rev-vdW-DF2": -3.48, "r²SCAN+rVV10": -3.56, "optB88-vdW": -3.54, "RPBE": -3.17, "range": "0.39 eV, 11% of their mean size (0.08 eV without RPBE)", "signs": "agree"}, "clean": {"rev-vdW-DF2": -3.82, "r²SCAN+rVV10": -4.0, "optB88-vdW": -3.79, "RPBE": -3.49}}, "rise_from_the_clean_face_eV": {"rev-vdW-DF2": 0.33, "r²SCAN+rVV10": 0.44, "optB88-vdW": 0.25, "RPBE": 0.32, "range": "0.19 eV, 57% of their mean size (0.19 eV without RPBE)", "signs": "agree"}, "in_rev-vdW-DF2": {"bonded": "Cl to 1 Si", "bonded_on_the_clean_face": "Cl to 1 Si", "bonds_to_the_slab_Å": {"Cl1–Si(s)": [2.07]}, "bader_charge_e": -0.71, "work_function_eV": {"the_layer_alone": 5.38, "with_it": 5.42}, "structure_Å": "Cl1 0.00 0.00 3.17; Si(s) 0.42 -0.51 1.21"}, "doubts": ["Some of these results are doubtful; see the notes after them."], "notes_on_the_results": {"doubts": ["Cl* moves distant atoms of the slab or the layer by up to 1.16 Å, so its energy may include a change of the face itself."]}, "run_times": ["a search for a fragment's layers with the learned potential PET-MAD (128 atoms): 9,086 s on 16 vCPUs (AMD EPYC).", "anneals by molecular dynamics, and relaxations with a learned potential, and not DFT (108 atoms): 104 s on one shared H100.", "relaxations with a learned potential, and not DFT, 2 runs (108 to 109 atoms): 1 to 5 s each on one shared H100.", "rev-vdW-DF2 relaxation of a slab in our DFT code, 10 runs (108 to 109 atoms): 210 to 412 s each on 16 vCPUs (AMD EPYC, Intel Xeon).", "rev-vdW-DF2 single point on a slab in our DFT code, with a search for lower electronic states, 3 runs (108 to 109 atoms): 53 to 494 s each on 16 vCPUs (AMD EPYC, Intel Xeon).", "a search for a fragment's poses with the learned potential PET-MAD (109 atoms): 145 s on 16 vCPUs (Intel Xeon).", "r²SCAN+rVV10 single point on a slab in our DFT code, with a search for lower electronic states, 2 runs (108 to 109 atoms): 202 to 224 s each on 16 vCPUs (AMD EPYC).", "optB88-vdW single point on a slab in our DFT code, with a search for lower electronic states, 2 runs (108 to 109 atoms): 44 to 55 s each on 16 vCPUs (AMD EPYC).", "RPBE single point on a slab in our DFT code, with a search for lower electronic states, 2 runs (108 to 109 atoms): 48 to 60 s each on 16 vCPUs (AMD EPYC).", "rev-vdW-DF2 force constants of an adsorbate by finite differences in our DFT code (109 atoms): 179 s on 16 vCPUs (AMD EPYC)."]}